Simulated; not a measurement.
{"material": "amorphous W₇₅Zr₂₅", "family": "amorphous metals", "design": {"base": "W", "second": "Zr", "second_percent": 25, "third": null, "third_percent": 0, "fourth": null, "fourth_percent": 0}, "nominal_atomic_percent": {"W": 75.0, "Zr": 25.0}, "method": "One cell of this glass, which learned potentials quenched from the melt and DFT then relaxed. One cell's values scatter about the glass's. So fast a quench leaves more disorder than a real glass has, and the composition may really crystallise or unmix. VASP then calculated the cells in r²SCAN at one k-point, without spin. A cell counts as relaxed if no force is over 0.15 eV/Å. For the moduli, our DFT code relaxed the atoms of this cell further, to a tolerance of 0.01 eV/Å, in r²SCAN at one k-point, at VASP's volume and with spin treated as in VASP. No atom moved by more than 0.02 Å. Our DFT code then relaxed the atoms again under each of six strains, at ±1%. A cell gives no moduli if an atom then moves by over 0.15 Å. One k-point is coarse for a metal, so a finer mesh could move the moduli either way. The moduli are Voigt's averages, an upper bound. Neighbours are counted within the mean of their solid-angle shells, and their means are over the atoms. The mean bond length averages each kind of bond's median. The formation energy is from the elements' crystals and molecules, whose runs had their own cutoff and k-meshes, with no correction.", "check_against_measurements": {"summary": "Against measurements on amorphous metals, this method's mean error, and its root-mean-square error in a change, were: density 3% high and 9% (31 cases); Young's modulus 9% low and 17% (58 cases, and 2 with no value). Over amorphous materials of all sorts, they were 1% high and 2% for 50 bond lengths, and 1% high and 13% for 53 coordination numbers. No formation energy or thermal conductivity was compared. Magnetisations were compared almost only for alloys rich in Fe, Co and Ni. The spins start parallel, so a dilute alloy can keep a moment here and really be no ferromagnet, as Co₄₅Y₅₅ did, with 0.12 T. Moduli for which DFT relaxed the atoms under strain, as here, weren't compared with measurements. In those that were, a learned potential proposed how the atoms shift, which relaxes them less fully, and so gives stiffer values. So this record's method is probably further below measured moduli, on average, than that comparison shows.", "properties": {"density": {"bar": "missed, with an error in a change of 9%, against a bar of 5.5% and 80% for predicting no change", "least_change_taken_as_resolved": "10%"}, "Young's modulus": {"bar": "unchecked", "least_change_taken_as_resolved": "22%"}}}, "atoms_in_the_cell": {"W": 75, "Zr": 25}, "density_g_per_cm3": 14.766, "youngs_modulus_gpa": 133.21, "mean_coordination": 12.74, "mean_bond_length_angstrom": 2.978, "formation_energy_ev_per_atom": 0.322, "bulk_modulus_gpa": 203.171, "shear_modulus_gpa": 47.892, "failures": [], "structure_from_the_learned_potential": {"cubic_cell_side_angstrom": 12.174, "positions_angstrom": {"W": [[1.848, 5.509, 10.856], [4.234, 8.968, 0.512], [4.085, 3.539, 11.055], [6.407, 4.861, 3.135], [4.07, 0.031, 5.109], [3.356, 1.414, 0.367], [8.548, 10.464, 2.371], [9.64, 11.61, 8.947], [7.638, 0.159, 0.753], [3.569, 8.793, 3.31], [10.026, 11.312, 4.382], [8.479, 2.861, 1.02], [4.182, 6.237, 11.646], [1.826, 3.957, 8.459], [5.356, 8.483, 7.835], [9.439, 10.136, 6.829], [5.107, 11.757, 0.004], [2.045, 10.691, 5.574], [2.424, 6.463, 3.918], [6.561, 4.618, 0.092], [4.561, 6.483, 2.261], [9.387, 0.954, 11.065], [5.321, 10.03, 10.088], [9.378, 10.115, 11.702], [1.399, 9.593, 1.112], [3.902, 10.722, 7.807], [10.393, 5.083, 4.889], [11.463, 6.574, 2.584], [3.334, 1.944, 3.218], [5.56, 0.938, 7.012], [8.831, 3.655, 10.486], [8.252, 1.088, 3.232], [2.738, 8.216, 6.332], [0.216, 4.645, 0.751], [7.52, 1.83, 8.828], [4.884, 0.467, 9.612], [10.319, 0.542, 1.744], [7.119, 6.434, 7.844], [1.4, 8.179, 10.916], [0.754, 2.016, 2.049], [11.983, 9.205, 6.152], [4.144, 4.215, 4.121], [0.198, 6.71, 5.38], [6.914, 11.05, 7.848], [11.021, 2.63, 11.967], [9.161, 7.986, 1.284], [8.277, 3.471, 4.337], [3.415, 8.356, 9.516], [6.541, 4.567, 9.563], [7.931, 9.03, 9.132], [6.748, 6.977, 0.772], [2.475, 5.207, 6.282], [5.983, 1.834, 4.525], [7.919, 6.027, 5.271], [12.028, 0.322, 9.857], [4.538, 2.86, 8.678], [4.907, 9.662, 5.412], [1.51, 1.12, 4.874], [0.88, 8.866, 3.706], [11.953, 4.384, 6.837], [11.865, 10.336, 11.136], [6.948, 9.507, 0.128], [0.18, 11.542, 3.434], [0.401, 0.059, 0.506], [3.428, 2.683, 6.046], [7.427, 8.494, 6.24], [10.56, 3.598, 2.476], [6.005, 7.427, 10.336], [11.381, 7.534, 12.03], [7.36, 11.607, 10.411], [8.761, 5.79, 2.729], [9.797, 5.265, 0.384], [11.071, 9.78, 1.823], [8.997, 4.278, 7.664], [6.492, 2.085, 11.205]], "Zr": [[6.258, 3.868, 6.542], [10.857, 2.324, 8.656], [9.804, 8.308, 4.307], [10.816, 8.779, 9.266], [10.004, 6.982, 7.217], [11.367, 5.128, 9.947], [5.092, 6.705, 5.39], [10.944, 2.009, 4.668], [4.148, 5.776, 8.502], [5.678, 11.259, 2.629], [1.423, 2.532, 10.918], [5.691, 2.264, 1.765], [1.202, 10.07, 8.434], [1.868, 6.955, 1.303], [1.02, 6.892, 8.21], [2.59, 11.138, 10.94], [2.327, 0.902, 7.906], [8.592, 1.207, 6.401], [0.975, 4.087, 3.931], [2.765, 11.556, 2.362], [3.021, 4.141, 1.35], [7.242, 11.087, 4.981], [11.653, 12.035, 6.671], [6.708, 8.276, 3.238], [8.714, 6.781, 10.53]]}}, "structure_relaxed_by_dft": {"cubic_cell_side_angstrom": 12.18, "positions_angstrom": {"W": [[1.871, 5.544, 10.839], [4.2, 8.986, 0.539], [4.202, 3.692, 11.122], [6.369, 4.893, 3.223], [4.069, 0.077, 5.139], [3.37, 1.475, 0.387], [8.621, 10.386, 2.318], [9.611, 11.641, 8.888], [7.64, 0.088, 0.736], [3.494, 8.781, 3.288], [10.146, 11.282, 4.325], [8.498, 2.702, 0.931], [4.119, 6.323, 11.723], [1.877, 3.923, 8.434], [5.317, 8.496, 7.822], [9.479, 10.12, 6.801], [5.078, 11.759, 0.012], [1.994, 10.738, 5.567], [2.376, 6.49, 3.919], [6.614, 4.629, 0.023], [4.526, 6.539, 2.327], [9.467, 0.847, 11.09], [5.291, 10.025, 10.109], [9.3, 9.945, 11.674], [1.533, 9.692, 1.041], [3.882, 10.696, 7.779], [10.344, 5.041, 4.906], [11.39, 6.491, 2.614], [3.362, 1.953, 3.266], [5.57, 0.986, 7.01], [8.862, 3.577, 10.507], [8.286, 1.07, 3.175], [2.659, 8.241, 6.297], [0.241, 4.64, 0.738], [7.531, 1.804, 8.837], [4.9, 0.427, 9.59], [10.363, 0.41, 1.695], [7.101, 6.443, 7.861], [1.334, 8.241, 10.937], [0.744, 2.091, 2.035], [11.976, 9.109, 6.261], [4.142, 4.244, 4.184], [0.17, 6.672, 5.368], [6.887, 11.04, 7.836], [11.068, 2.625, 11.945], [9.154, 7.895, 1.261], [8.242, 3.468, 4.311], [3.343, 8.35, 9.502], [6.59, 4.514, 9.548], [7.916, 9.011, 9.081], [6.655, 6.991, 0.741], [2.483, 5.269, 6.249], [6.007, 1.825, 4.544], [7.92, 6.05, 5.272], [12.072, 0.335, 9.86], [4.518, 2.841, 8.747], [4.913, 9.723, 5.35], [1.518, 1.183, 4.908], [0.796, 8.944, 3.785], [11.952, 4.35, 6.833], [11.741, 10.46, 11.23], [6.887, 9.513, 0.215], [0.273, 11.668, 3.339], [0.51, 0.139, 0.471], [3.404, 2.705, 6.101], [7.404, 8.519, 6.212], [10.513, 3.562, 2.442], [6.0, 7.451, 10.352], [11.339, 7.54, 12.021], [7.359, 11.564, 10.39], [8.733, 5.748, 2.709], [9.808, 5.189, 0.396], [11.183, 9.711, 1.786], [8.964, 4.302, 7.718], [6.523, 2.003, 11.208]], "Zr": [[6.212, 3.911, 6.546], [10.886, 2.316, 8.632], [9.797, 8.296, 4.312], [10.836, 8.808, 9.292], [10.004, 6.983, 7.226], [11.389, 5.089, 9.93], [5.079, 6.747, 5.413], [10.949, 1.99, 4.638], [4.168, 5.786, 8.475], [5.723, 11.244, 2.653], [1.529, 2.574, 10.839], [5.718, 2.328, 1.789], [1.173, 10.097, 8.473], [1.775, 7.034, 1.326], [0.976, 6.886, 8.248], [2.568, 11.156, 10.89], [2.305, 0.852, 7.951], [8.63, 1.298, 6.374], [0.93, 4.082, 3.962], [2.843, 11.58, 2.361], [2.99, 4.195, 1.417], [7.371, 11.071, 4.943], [11.672, 12.047, 6.74], [6.704, 8.276, 3.253], [8.718, 6.7, 10.467]]}}, "run_times": ["tight r²SCAN relaxation in our DFT code, 6 runs (100 atoms): 26 to 83 s each on 16 vCPUs (AMD EPYC, Intel Xeon).", "r²SCAN relaxations in our DFT code at a strain of each sign, 29 runs (100 atoms): 51 to 183 s each on 16 vCPUs (AMD EPYC, Intel Xeon)."]}